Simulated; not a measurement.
{"formula": "MnRu5Al6", "space_group": "Cmmm", "property": "magnetic moments under pressure", "method": {"name": "r²SCAN, from cells of slightly less and more volume with the shape and atoms relaxed, at 0 K", "program": "dft", "known_error": "In our tests of r²SCAN on three strongly magnetic metals, the net moment's fall with pressure was within 12% of the measured one in two of them, but three times too small in YFe₂, and in 29 crystals whose d ln m/d ln V was 1 or more, another meta-GGA found no magnetic order in half, and typically differed by a factor of two in the rest."}, "notes": ["The remaining notes are on the crystal's structure and ground state.", "r²SCAN can give a metal moments that are too large, or that the real one lacks, and can choose the wrong order."], "caution": "The crystal's structure or ground state is in some doubt; see the notes after the results.", "structure": {"cell": {"a": 4.204, "b": 12.682, "c": 6.03}, "sites": [["Mn", "2a", 0, 0, 0], ["Ru", "2d", 0, 0, 0.5], ["Ru", "4i", 0, 0.3418, 0], ["Ru", "4j", 0, 0.3353, 0.5], ["Al", "4l", 0, 0.5, 0.2652], ["Al", "8n", 0, 0.1726, 0.2564]], "relaxed_in": "r²SCAN", "starting_structure": "a calculated one from the Alexandria database"}, "values": {"log_moment_slope_with_log_volume": 0.74, "hydrostatic_bulk_modulus_GPa": 195}, "ground_state": {"method": "r²SCAN", "program": "dft", "energy_above_hull_meV_per_atom": 14, "magnetic_order": "antiferromagnetic"}, "notes_on_the_results": {"notes": ["With 2% less and more volume (steps of 0.02 in ln V), and the shape and atoms relaxed, in the same magnetic order, the pressure changes by +4.06 and −3.72 GPa, which is a bulk modulus of 195 GPa. Each 1% of volume changes a by 0.32%, b by 0.33% and c by 0.35%.", "The integral of the spin density's size, which is 0.39 μB per atom, changes by −1.50% when squeezed and by +1.45% when stretched, so d ln m/d ln V is 0.74.", "The remaining notes are on the crystal's structure and ground state.", "The crystal lies 14 meV per atom above another structure of this formula, one built by analogy with a form of FeRu₅Al₆, in space group Immm."]}, "run_times": {"this_property": ["r²SCAN relaxation in a fixed cell, 6 runs (24 atoms, 288 k-points, spin-polarised): from 46 s (1 step) to 97 s (3 steps) on 16 vCPUs (AMD EPYC), summing to 6.8 min."]}}